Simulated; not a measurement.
{"formula": "CrMnCoSi", "space_group": "F-43m", "property": "magnetic moments under pressure", "method": {"name": "r²SCAN, from cells of slightly less and more volume with the shape and atoms relaxed, at 0 K", "program": "dft", "known_error": "In our tests of r²SCAN on three strongly magnetic metals, the net moment's fall with pressure was within 12% of the measured one in two of them, but three times too small in YFe₂, and in 29 crystals whose d ln m/d ln V was 1 or more, another meta-GGA found no magnetic order in half, and typically differed by a factor of two in the rest."}, "notes": ["r²SCAN can give V, Cr or Mn moments that are too large, or that the real metal lacks, and may then make it far too soft. In one test, on ten metals in which a third or more of the atoms were of those elements and had at least 1 μB, three bulk moduli were 24 to 43% below the measured ones, and the rest within 18%.", "The remaining notes are on the crystal's structure and ground state.", "r²SCAN puts the magnetic metals Cr, Fe and Co too low in energy beside many of their compounds, so one that has been made can seem unstable, most of all where that element is among its competing phases.", "r²SCAN can give a metal moments that are too large, or that the real one lacks, and can choose the wrong order."], "structure": {"cell": {"a": 5.721}, "sites": [["Cr", "4a", 0, 0, 0], ["Mn", "4c", 0.25, 0.25, 0.25], ["Co", "4b", 0.5, 0.5, 0.5], ["Si", "4d", 0.75, 0.75, 0.75]], "relaxed_in": "r²SCAN", "starting_structure": "a calculated one from the Open Quantum Materials Database"}, "values": {"log_moment_slope_with_log_volume": 1.57, "hydrostatic_bulk_modulus_GPa": 145}, "ground_state": {"method": "r²SCAN", "program": "dft", "energy_above_hull_meV_per_atom": 13, "magnetic_order": "ferrimagnetic"}, "notes_on_the_results": {"notes": ["With 2% less and more volume (steps of 0.02 in ln V), and the shape and atoms relaxed, in the same magnetic order, the pressure changes by +3.05 and −2.73 GPa, which is a bulk modulus of 145 GPa.", "The integral of the spin density's size, which is 1.81 μB per atom, changes by −3.15% when squeezed and by +3.12% when stretched, so d ln m/d ln V is 1.57. The net moment doesn't change."]}, "run_times": {"this_property": ["r²SCAN relaxation in a fixed cell, 3 runs (4 atoms, 17×17×17 k-mesh, spin-polarised, 1 step): 7 to 11 s each on 16 vCPUs (AMD EPYC), summing to 27 s."]}}